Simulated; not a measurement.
{"formula": "Y2Cr2C3", "space_group": "C2/m", "property": "phonon-limited electrical resistivity", "method": {"name": "An attempt at harmonic phonons and their coupling to each spin's electrons by linear response in PBEsol, without spin–orbit coupling", "program": "dft", "known_error": "It leaves out magnons and disorder of the spins, and in our tests it gave 0.24 to 0.79 times the measured resistivities of seven magnets that are ordered at 300 K, and Fe's current a polarisation of 21%, against 77% measured in a film (arXiv:2412.20531)."}, "notes": ["It's in PBEsol since we don't run r²SCAN's linear response on magnets.", "The remaining notes are on the crystal's structure and ground state.", "r²SCAN can give a metal moments that are too large, or that the real one lacks, and can choose the wrong order."], "structure": {"cell": {"a": 10.409, "b": 3.398, "c": 5.547, "beta": 105.75}, "sites": [["Y", "4i", 0.3943, 0, 0.6824], ["Cr", "4i", 0.1562, 0, 0.8906], ["C", "2a", 0, 0, 0], ["C", "4i", 0.2874, 0, 0.2276]], "relaxed_in": "r²SCAN", "starting_structure": "a calculated one from the Materials Project"}, "values": {"resistivity_300K_microohm_cm": null}, "ground_state": {"method": "r²SCAN", "program": "dft", "energy_above_hull_meV_per_atom": 0, "magnetic_order": "antiferromagnetic"}, "notes_on_the_results": {"notes": ["No value is given. PBEsol loses its moments, so the response would be of another state than the ground state's. Either state may be the real one."]}, "run_times": {"this_property": ["PBEsol single point (14 atoms, 60 k-points, spin-polarised): 13 s on 4 vCPUs (AMD EPYC).", "PBEsol single point, 2 runs (14 atoms, 486 k-points): 10 s and 21 s (spin-polarised) on 16 vCPUs (AMD EPYC).", "PBEsol relaxation (14 atoms, 210 k-points, 6 steps): 14 s on 16 vCPUs (AMD EPYC).", "Together these used 13 vCPU-minutes."]}}